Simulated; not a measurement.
{"formula": "LuAu2", "space_group": "I4/mmm", "property": "relaxed structure and ground state", "method": {"name": "vdW-DF-cx", "program": "VASP 6.6.1", "in_general": "The crystal is relaxed with density functional theory in VASP, a plane-wave PAW code, using vdW-DF-cx, a nonlocal van der Waals functional, with spin. DFT starts from a learned potential's guess (PET-MAD or PET-OMat) where that lies near the starting structure, and from the starting structure too where the guess goes far. A few collinear magnetic orders are tried wherever a moment survives, and the relaxation keeps the starting symmetry unless such an order lowers it. All this is at 0 K, for perfectly ordered crystals, without zero-point energy, spin–orbit coupling or a Hubbard U. VASP gives the energies, forces and stresses, and our own optimiser moves the atoms and the cell, with the stress corrected for the finite cutoff."}, "structure": {"cell": {"a": 3.62, "c": 8.869}, "sites": [["Lu", "2a", 0, 0, 0], ["Au", "4e", 0, 0, 0.335]], "relaxed_in": "vdW-DF-cx", "starting_structure": "a calculated one from the Materials Project", "before_relaxation": {"space_group": "I4/mmm", "cell": {"a": 3.645, "c": 8.897}, "sites": [["Lu", "2a", 0, 0, 0], ["Au", "4e", 0, 0, 0.3361]]}}, "values": {"volume_Å3_per_atom": 19.37, "density_g_per_cm3": 16.26, "formation_energy_eV_per_atom": -0.882, "band_gap_eV": 0.0, "magnetic_order": "none"}, "notes_on_the_results": {"notes": ["Relaxed LuAu₂: space group I4/mmm, 3 atoms in the primitive cell, 19.37 Å³ per atom, 16.26 g/cm³", "Neighbours: Lu has 10 Au (8 at 2.95 and 2 at 2.97 Å) and 4 Lu at 3.62 Å. Au has 5 Au (1 at 2.93 and 4 at 2.97 Å) and 5 Lu (4 at 2.95 and 1 at 2.97 Å).", "Formation energy: −0.882 eV per atom, from hcp Lu (space group P6_3/mmc) and fcc Au (space group Fm-3m).", "Magnetism: no moments. No lower state came from starting with parallel spins.", "Band gap (vdW-DF-cx): none, so it is a metal. The density of states at the Fermi level, averaged over about 0.1 eV, is 0.32 per eV per atom."]}, "run_times": {"this_calculation": ["VASP, vdW-DF-cx single point, 3 runs (3 atoms, light settings): from 21 s (75 k-points, spin-polarised) to 42 s (400 k-points, spin-polarised) on 16 vCPUs, summing to 84 s.", "The learned potential PET-OMat, finite-difference Hessian to precondition DFT's relaxation, 2 runs (3 atoms): 8 to 10 s each on 4 vCPUs (AMD EPYC).", "VASP, vdW-DF-cx relaxation, 2 runs (3 atoms, 3 steps): 83 s (400 k-points) and 4.2 min (1,944 k-points) on 16 vCPUs (AMD EPYC).", "VASP, vdW-DF-cx single point with band energies (3 atoms, 864 k-points, bands at 184 k-points): 70 s on 16 vCPUs (AMD EPYC).", "Together these used 2.2 vCPU-hours."]}}